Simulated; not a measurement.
{"formula": "Sr2Ag3Zn4Al", "space_group": "P-4m2", "property": "orbital make-up of the electronic states", "method": {"name": "r²SCAN, with Löwdin's projections of the states", "program": "our DFT code", "known_error": "In our tests on 61 crystals, our DFT code and VASP agreed within 0.05 eV on a centre and 1 point on a share nine times in ten, but another choice of orbitals often changes a share by 10 to 60% of itself, and typically moves a centre by 0.1 eV, or by 0.3 for an early metal's d and 0.7 for a metal's p."}, "notes": ["Our DFT code projects the states on free atoms' orbitals, made orthogonal by Löwdin's method, and our own script averages over energy, so counts and shares are approximate.", "A shell's centre is the mean energy of the middle 80% of its filled states, over all its element's atoms, and its marks are the means around their 10% and 90% points. Its count includes its share of the bonds, so a formally empty shell has one too.", "In our tests against measurement (in arXiv:1505.05245 and arXiv:2007.11150), r²SCAN put the d states of Zn and Cd 1.6 to 3.2 eV too high.", "Energies are from the Fermi level, and states are counted down to −12 eV, or −17 for Zn 3d and Al 3p. A shell may have gaps between its marks, so its centre is a mean and needn't be a level. Weight in a distant band can pull a mark far out, and the centre too.", "Densities of states are of both spins, and are converged to about 5%, except beside narrow peaks and in dips. Those at the Fermi level are averaged over about 0.1 eV, so beside a steep edge they take in its tail.", "The empty d shell of Sr is projected on for the shares, and not for the counts.", "The d shell of Sr is wide enough to take in part of the neighbours' states, so its weight at the Fermi level can be too high."], "caution": "Some of these results are doubtful; see the notes after them.", "values": {"filled_shells": {"Ag 4d": {"electrons_per_atom": 9.9, "centre_eV": -5.2, "lower_mark_eV": -6.2, "upper_mark_eV": -4.5}, "Zn 3d": {"electrons_per_atom": 10.0, "centre_eV": -7.48, "lower_mark_eV": -7.7, "upper_mark_eV": -7.0}, "Al 3p": {"electrons_per_atom": 3.2, "centre_eV": -2.34, "lower_mark_eV": -6.2, "upper_mark_eV": -0.4}}, "states_at_the_fermi_level_per_eV_per_atom": 0.52, "mean_states_per_eV_per_atom_in_ranges_from_the_fermi_level": {"−1.5 to 0 eV": 0.38, "−0.3 to 0 eV": 0.43, "0 to 0.3 eV": 0.5, "0 to 1.5 eV": 0.43}, "shares_at_the_fermi_level_percent": {"Sr 4d": 33, "Al 3p": 14, "Ag 4d": 3, "Zn 3d": 1, "the rest": 50}, "states_at_the_fermi_level_per_eV_per_atom_of_its_element": {"Sr 4d": 0.86, "Ag 4d": 0.047, "Zn 3d": 0.007, "Al 3p": 0.74}}, "structure": {"cell": {"a": 4.375, "c": 11.192}, "sites": [["Sr", "2g", 0, 0.5, 0.2483], ["Ag", "1a", 0, 0, 0], ["Ag", "2g", 0, 0.5, 0.6331], ["Zn", "1c", 0.5, 0.5, 0.5], ["Zn", "1d", 0, 0, 0.5], ["Zn", "2g", 0, 0.5, 0.8693], ["Al", "1b", 0.5, 0.5, 0]], "relaxed_in": "r²SCAN", "starting_structure": "a calculated one from the Alexandria database"}, "ground_state": {"method": "r²SCAN", "program": "our DFT code", "energy_above_hull_meV_per_atom": 56, "magnetic_order": "none"}, "notes_on_the_results": {"notes": ["Within 1.5 eV of the Fermi level the density of states, per eV and atom and averaged over about 0.1 eV, is highest (0.52) at the Fermi level. Within 1.5 eV of the Fermi level it is lowest (0.27) at the lower end of that range.", "The rest of the states lies in shells that aren't named, such as most elements' outer s, or in no orbital, as between the atoms. At the Fermi level it is so large that the named shells are a poor description. Most metals' empty p shells aren't projected on, so their neighbours' counts and shares take in part of that weight."]}, "run_times": {"this_property": ["Our DFT code, r²SCAN single point with density of states, 2 runs (10 atoms, 256 k-points, 1,350-point k-mesh for the density of states): 29 to 35 s each on 16 vCPUs (AMD EPYC).", "Of these, the runs added for the analysis of the shells (methods run: r²SCAN) used 7.7 vCPU-minutes.", "Of these, the runs added for the analysis of the Fermi level (methods run: r²SCAN) used 9.3 vCPU-minutes.", "A calculation may also rest on runs that weren't added for it."]}}